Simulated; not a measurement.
{"formula": "Ir5Zn", "space_group": "P4/mmm", "property": "Mössbauer parameters", "of": {"nucleus": "193Ir"}, "method": {"name": "r²SCAN", "program": "dft", "known_error": "These runs use's own PAW data, which differ from the ground state's."}, "notes": ["Spin–orbit coupling is left out, which can move the gradients at and beside Ir. In our tests it moved some heavy elements' by next to nothing, and Bi's in Bi₂Se₃ by over half."], "caution": "Some of these results are doubtful; see the notes after them.", "structure": {"cell": {"a": 2.725, "c": 11.394}, "sites": [["Ir", "1a", 0, 0, 0], ["Ir", "2g", 0, 0, 0.3329], ["Ir", "2h", 0.5, 0.5, 0.1693], ["Zn", "1d", 0.5, 0.5, 0.5]], "relaxed_in": "r²SCAN", "starting_structure": "a calculated one from the Alexandria database"}, "values": {"sites": {"Ir1": {"isomer_shift_mm_per_s": 0.0, "quadrupole_splitting_mm_per_s": 0.07}, "Ir2": {"isomer_shift_mm_per_s": -0.16, "quadrupole_splitting_mm_per_s": 1.2, "Vzz_1e21_V_per_m2": 7.76, "asymmetry": 0, "Vzz_axis": "along c"}, "Ir3": {"isomer_shift_mm_per_s": 0.09, "quadrupole_splitting_mm_per_s": -0.53, "Vzz_1e21_V_per_m2": -3.44, "asymmetry": 0, "Vzz_axis": "along c"}}, "mean_isomer_shift_mm_per_s": -0.03}, "ground_state": {"method": "r²SCAN", "program": "dft", "energy_above_hull_meV_per_atom": 38, "magnetic_order": "none"}, "notes_on_the_results": {"notes": ["The parameters are for atoms at rest. Velocities are for the γ ray of 73 keV. The splitting has the sign of eQVzz, for the ground level's tabulated quadrupole moment Q of +751 mb (Stone, IAEA, INDC(NDS)-0833, 2021). A site's number counts its element's sites in the structure's order.", "At Ir1, a coarser mesh of k-points changes the quadrupole splitting by 0.04 mm/s.", "So its gradient, in 10²¹ V/m², isn't given as a value: Vzz = +0.43 along c and η = 0.", "By Löwdin's projections in the DFT code, Ir1's d orbitals hold 7.86 electrons, and dxy + dx²−y² − (dxz + dyz)/2 − dz² is +0.02, with z along the axis of Vzz; Ir2's d orbitals hold 8.08 electrons, and dxy + dx²−y² − (dxz + dyz)/2 − dz² is −0.13, with z along the axis of Vzz; Ir3's d orbitals hold 7.85 electrons, and dxy + dx²−y² − (dxz + dyz)/2 − dz² is −0.01, with z along the axis of Vzz. These counts move charge from anions to cations, so they compare only between sites with like neighbours, and to about 0.03 electron. A positive imbalance makes Vzz more positive, but uneven p orbitals, which aren't counted, often outweigh it.", "The isomer shift is against Ir metal, from the density at the nucleus by a straight line that is fitted to the measured shifts of 7 sites. So few sites make the known error itself unsure, and five of them are complex ions, which we calculated in salts of our own choice."]}, "run_times": {"this_property": ["r²SCAN single point with electric field gradients (6 atoms, 4,410 k-points): 75 s on 4 vCPUs (Intel Xeon).", "r²SCAN single point with electric field gradients on a coarser k-mesh as a check (6 atoms, 2,166 k-points): 24 s on 4 vCPUs (Intel Xeon).", "r²SCAN single point (6 atoms, 972 k-points): 16 s on 4 vCPUs (AMD EPYC).", "Together these used 7.7 vCPU-minutes."]}}